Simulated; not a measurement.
{"formula": "Y2CoSn3", "space_group": "Cm", "property": "relaxed structure and formation energy", "method": {"name": "r²SCAN", "program": "dft", "known_error": "On magnetic metals in our tests, it missed measured formation enthalpies by 0.08 eV per atom and volumes by 2% on average. Its competing phases and elements may have used any of our builds. Put on one zero, their energies agreed within 0.13 meV per atom in nine of ten, but about one magnetic run in fifty ended in another state."}, "notes": ["A learned potential took the relaxation's first steps, and DFT finished it. No distortion of lower symmetry was looked for, except any that an order of spins or orbitals brings, so the crystal may be unstable against one.", "The values with spin–orbit coupling rest on a further run, with no atom moved and the spins started along c. All the others leave it out.", "The hull is built from a list of measured and predicted phases of these elements, in the same method. Most of those were relaxed by a learned potential and then loosely by DFT, which in a few left the potential's cell as it was.", "In our tests the cohesive energies of 22 transition metals missed by 0.4 eV per atom on average, and a compound carries its elements' errors in proportion.", "The states at the Fermi level are averaged over about 0.1 eV.", "A label such as Y1 counts that element's sites, in the structure's order.", "The formation energy is relative to hcp Y (ferromagnetic in r²SCAN, unlike the real metal; the moments lower that metal by about 40 meV per Y atom), ferromagnetic fcc Co (lower in r²SCAN than its usual form) and grey Sn.", "Our list of phases has no other structure of this formula, so none was compared.", "r²SCAN puts the magnetic metals Cr, Fe and Co too low in energy beside many of their compounds, so one that has been made can seem unstable, most of all where that element is among its competing phases. In our tests, the formation energies of CoSb, Co₂P, Zr₂Co, HfCo₂, FeGe, FeSi and Cr₃Si lay about 0.1 to 0.2 eV per atom above measured ones, but those of Pt's alloys with Cr or Fe (CrPt₃, FePt, FePt₃ and Fe₃Pt) lay about as far below. r²SCAN puts grey tin, the reference for Sn, about 0.1 eV per atom too far below white tin, the metal (against the real difference in Mehl et al., arXiv:2010.07168). So a metal's formation energy can be about 0.1 eV too high for each Sn atom, as our fit to measured intermetallics also finds, with a wide scatter. That changes its energy above the hull only where elemental Sn is a competing phase.", "r²SCAN can give a metal moments that are too large, or that the real one lacks, and can choose the wrong order."], "caution": "Some of these results are doubtful; see the notes after them.", "values": {"formation_energy_eV_per_atom": -0.484, "energy_above_hull_meV_per_atom": 120, "cohesive_energy_eV_per_atom": 4.28, "band_gap_eV": 0.0, "states_at_fermi_level_per_eV_per_atom": 0.5, "unenhanced_sommerfeld_coefficient_mJ_per_K2_per_mol_of_atoms": 1.19, "density_g_per_cm3": 7.04, "volume_Å3_per_atom": 23.29, "magnetic_order": "antiferromagnetic", "kind_of_order_is_decided_in_this_method": true, "net_moment_μB_per_formula_unit": 0.0, "formation_energy_with_spin_orbit_eV_per_atom": -0.485, "band_gap_with_spin_orbit_eV": 0.0, "states_at_fermi_level_with_spin_orbit_per_eV_per_atom": 0.51, "dimensions_of_bonding": 3, "is_polar": true, "nearest_neighbours_Å": {"Co–Sn": 2.5, "Y–Co": 2.94, "Y–Sn": 3.08}, "neighbours": {"Y1": "9 Sn at 3.16 to 3.52 Å, 3 Co (2 at 3.43 and 1 at 3.49 Å) and 4 Y (1 at 3.64, 2 at 3.90 and 1 at 3.92 Å)", "Y2": "3 Co (1 at 2.94 and 2 at 3.43 Å), 8 Sn at 3.08 to 3.46 Å and 4 Y (1 at 3.64, 2 at 3.90 and 1 at 3.92 Å)", "Co": "4 Sn (1 at 2.50, 2 at 2.51 and 1 at 2.64 Å) and 6 Y (1 at 2.94, 4 at 3.43 and 1 at 3.49 Å)", "Sn1": "1 Co at 2.64 Å, 3 Sn (2 at 3.03 and 1 at 3.20 Å) and 6 Y at 3.27 to 3.52 Å", "Sn2": "1 Co at 2.50 Å, 3 Sn (2 at 3.03 and 1 at 3.15 Å) and 5 Y (2 at 3.08, 2 at 3.16 and 1 at 3.38 Å)", "Sn3": "2 Co at 2.51 Å (130° apart), 2 Sn at 3.15 and 3.20 Å and 6 Y at 3.22 to 3.46 Å"}, "lowest_mixture_of_other_formulas": [{"formula": "YSn2", "space_group": "Cmcm", "share_of_atoms": 0.5, "formation_energy_eV_per_atom": -0.639, "structure_is_from": "the Materials Project"}, {"formula": "YSn", "space_group": "Cmcm", "share_of_atoms": 0.333, "formation_energy_eV_per_atom": -0.853, "structure_is_by_analogy": true}, {"formula": "Co", "share_of_atoms": 0.167}], "energy_above_that_mixture_meV_per_atom": 120}, "structure": {"cell": {"a": 10.975, "b": 4.546, "c": 7.25, "beta": 129.41}, "sites": [["Y", "2a", 0, 0, 0], ["Y", "2a", 0.1272, 0, 0.6022], ["Co", "2a", 0.3751, 0, 0.558], ["Sn", "2a", 0.3899, 0, 0.2083], ["Sn", "2a", 0.661, 0, 0.9183], ["Sn", "2a", 0.7509, 0, 0.4259]], "relaxed_in": "r²SCAN", "before_relaxation": {"source": "a calculated one from the Alexandria database", "space_group": "Cm", "cell": {"a": 10.902, "b": 4.584, "c": 7.258, "beta": 129.1}, "sites": [["Y", "2a", 0, 0, 0], ["Y", "2a", 0.1299, 0, 0.6019], ["Co", "2a", 0.3713, 0, 0.5515], ["Sn", "2a", 0.3894, 0, 0.2097], ["Sn", "2a", 0.6571, 0, 0.9094], ["Sn", "2a", 0.7536, 0, 0.423]]}}, "notes_on_the_results": {"notes": ["In its magnetic order, a distortion strains the crystal by up to 0.3%, which is averaged out in the structure that is given."]}, "run_times": {"relaxation_and_ground_state": ["The learned potential PET-OMat, first guess at the structure, which DFT may not use (6 atoms): 8 s on 4 vCPUs (AMD EPYC).", "r²SCAN single point, 4 runs (6 atoms): from 13 s (240 k-points, light settings) to 35 s (256 k-points, spin-polarised, light settings) on 4 vCPUs (AMD EPYC), summing to 96 s.", "r²SCAN single point, 11 runs (spin-polarised): from 14 s (12 atoms, 128 k-points, light settings) to 85 s (24 atoms, 64 k-points, light settings) on 16 vCPUs, summing to 6.3 min.", "r²SCAN relaxation, 2 runs (spin-polarised): 32 s (6 atoms, 288 k-points, 6 steps) and 45 s (12 atoms, 144 k-points, 5 steps) on 16 vCPUs (AMD EPYC).", "r²SCAN single point with band energies (12 atoms, 360 k-points, bands at 469 k-points, spin-polarised): 2.5 min on 16 vCPUs (AMD EPYC).", "r²SCAN single point with density of states (12 atoms, 84 k-points, 672-point k-mesh for the density of states, spin-polarised): 41 s on 16 vCPUs (AMD EPYC).", "r²SCAN+SOC single point with density of states (12 atoms, 84 k-points, 672-point k-mesh for the density of states): 2.8 min on 16 vCPUs (AMD EPYC).", "Together these used 3.7 vCPU-hours."]}}